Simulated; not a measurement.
{"formula": "LiBO2", "space_group": "I-42d", "property": "point defect", "of": {"defect": "Mn on Li's site"}, "method": {"name": "HSE06 supercell at one k-point, with the atoms held where r²SCAN left them after a search in PBEsol, and corrected for its size", "program": "VASP 6.6.1, with our DFT code for the band gap and the permittivities, and pydefect 0.10.1 for the correction", "known_error": "Twelve levels of V to Ni in five semiconductors, none an oxide or halide, lay 0.2 eV too near the valence band on average and up to 0.75."}, "notes": ["Charges from +4 to −4 were calculated, in a supercell of 128 atoms whose images lie 10.6 Å apart. There, at one mean-value k-point, away from Γ, VASP relaxed 52 defect structures with PBEsol, and then, with r²SCAN, the best at each charge that the defect held. A relaxation stops, often at its first step in the second functional, once it is predicted to gain under 4 meV more in the first or 8 meV in the second, and that gain is counted. One that runs out of steps may have up to 50 meV left. The size correction (after Kumagai and Oba) uses a static permittivity of 6.5 to 9.9 by axis.", "Only the nearest neighbours are listed, so longer bonds may be left out.", "The remaining notes are on the crystal's structure and ground state.", "The measured crystal that matches it was made under high pressure, and may be only metastable at normal pressure.", "The gap in r²SCAN is typically 20 to 30% too narrow, by our tests."], "caution": "Some of these results are doubtful; see the notes after them.", "structure": {"cell": {"a": 4.177, "c": 6.535}, "sites": [["Li", "4a", 0, 0, 0], ["B", "4b", 0, 0, 0.5], ["O", "8d", 0.3412, 0.25, 0.125]], "relaxed_in": "r²SCAN", "starting_structure": "a measured one from the Crystallography Open Database"}, "values": {"host_band_gap_eV": 9.21, "stable_charges": [2, 1, 0, -2, -3, -4], "transition_levels": [{"charges": "+2/+1", "above_valence_band_eV": 1.37, "below_conduction_band_eV": 7.84}, {"charges": "+1/0", "above_valence_band_eV": 6.83, "below_conduction_band_eV": 2.38}, {"charges": "0/-2", "above_valence_band_eV": 7.7, "below_conduction_band_eV": 1.52}, {"charges": "-2/-3", "above_valence_band_eV": 8.27, "below_conduction_band_eV": 0.94}, {"charges": "-3/-4", "above_valence_band_eV": 9.2, "below_conduction_band_eV": 0.01}]}, "ground_state": {"method": "r²SCAN", "program": "our DFT code", "energy_above_hull_meV_per_atom": 0, "magnetic_order": "none"}, "notes_on_the_results": {"notes": ["VASP then ran HSE06 on nine of the defect's structures and on the perfect cell, with the atoms held. Those are the states that were stable in r²SCAN or might become so, with any other spin that lay lowest in PBEsol but that neither of the two could hold, and the hybrid hasn't tested any other charge. The valence-band top is the perfect cell's highest level, moved by r²SCAN's step from its k-point to the true top, and the gap of 9.2 eV is HSE06's by our DFT code.", "As the Fermi level rises through the gap, the defect's charge goes from +2 to +1, then 0, then −2, then −3, then −4. (+2/+1) lies 1.37 eV above the valence-band top and 7.84 eV below the conduction-band bottom. (+1/0) lies 6.83 eV above the valence-band top and 2.38 eV below the conduction-band bottom. (0/−2) lies 7.70 eV above the valence-band top and 1.52 eV below the conduction-band bottom. It takes more than one electron at once (negative U), and there the charge −1 lies 0.62 eV higher. (−2/−3) lies 8.27 eV above the valence-band top and 0.94 eV below the conduction-band bottom. (−3/−4) lies 9.20 eV above the valence-band top and 0.01 eV below the conduction-band bottom.", "Counting from the valence-band top, the study from r²SCAN's energies, in the same gap, has (+3/+2) at 0.28 eV; (+2/+1) at 1.88 eV; (+1/0) at 6.81 eV; (0/−2) at 7.50 eV; (−2/−3) at 8.25 eV; (−3/−4) at 8.50 eV.", "At a charge of +2, with four unpaired electrons and 97% of the atoms' spin on one Mn, it has 4 O at 1.91 Å, where Li had 4 O at 1.95 Å. At a charge of +1, with five unpaired electrons and 96% of the atoms' spin on one Mn, it has 4 O at 2.02 Å, where Li had 4 O at 1.95 Å. At a charge of 0, with four unpaired electrons and 97% of the atoms' spin on one Mn, it has 4 O at 2.07 to 2.12 Å, where Li had 4 O at 1.95 Å. At a charge of −2, with four unpaired electrons and 91% of the atoms' spin on one Mn, it has 3 O at 2.00 to 2.13 Å and 2 B at 2.01 to 2.04 Å, where Li had 4 O at 1.95 Å (of which 1 O is now 2.61 Å away), and 2 B atoms have moved 0.8 Å towards the defect's site. At a charge of −3, with three unpaired electrons and 91% of the atoms' spin on one Mn, it has 4 B at 1.94 to 2.74 Å, 3 O at 2.06 to 2.14 Å and 4 Li at 2.50 to 2.78 Å, where Li had 4 O at 1.95 Å, 4 Li at 2.65 Å and 2 B at 2.65 Å (of which 1 O is now 2.69 Å away), and lies 0.3 Å off the site, and 2 B atoms have moved 0.9 Å towards the defect's site.", "In HSE06 some of the charge is in a band at a charge of +4, so that state is left out.", "Where Mn has a partly filled d or f shell, its levels are less sure, since its structures and spins come from semilocal functionals, and a hybrid too can misplace such a shell. That near the conduction-band bottom, and at so high a charge, (−3/−4) may not lie in the gap at all, given the error of the correction for the cell's size.", "HSE06 often makes so wide a gap too narrow, by a few tenths of an eV or, in the widest, by over 2 eV, so levels may lie further from one edge or both than is given, and one just inside the true gap may be missed."]}, "run_times": {"this_property": ["Our DFT code, r²SCAN single point (8 atoms, 144 k-points): 5 s on 4 vCPUs (AMD EPYC).", "Our DFT code, HSE06 single point with band energies (8 atoms, 5×5×5 k-mesh, bands at 3 k-points): 12 s on 16 vCPUs (AMD EPYC).", "Our DFT code, r²SCAN single point with band energies (8 atoms, 7×7×7 k-mesh, bands at 4 k-points): 5 s on 4 vCPUs (AMD EPYC).", "Our DFT code, r²SCAN DFPT Γ-point phonons, permittivity and Born charges with their ground state (8 atoms, 144 k-points, further k-points of its own for the field's response): 16 s on 4 vCPUs (AMD EPYC).", "pydefect, finite-size charge corrections, 67 runs: 2 to 3 s each on 4 vCPUs (AMD EPYC), summing to 2.7 min.", "Its runs, timed or not, include those on the perfect crystal, and the semilocal search for the defect's structures."]}}